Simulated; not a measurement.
{"formula": "Ba2PrSbO6", "space_group": "R-3", "property": "Mössbauer parameters", "of": {"nucleus": "121Sb"}, "method": {"name": "r²SCAN", "program": "our DFT code", "known_error": "In our tests its isomer shifts missed 16 measured ones by 0.5 mm/s on average, and its quadrupole couplings missed 83 measured ones of various elements, three of them Sb's, by 10% in the median."}, "notes": ["The parameters are for atoms at rest. Velocities are for the γ ray of 37.13 keV. The coupling is eQVzz, for the ground level's tabulated quadrupole moment Q of −543 mb (Stone, IAEA, INDC(NDS)-0833, 2021).", "The isomer shift is against InSb, from the density at the nucleus by a straight line that is fitted to the measured shifts of 16 sites. In our tests that line put InSb itself at +0.47 mm/s, and not at zero. How well it ranks similar crystals hasn't been tested. Any hyperfine field from the 4f moments of Pr is left out.", "Spin–orbit coupling is left out, which can move the gradients at and beside Sb. In our tests it moved some heavy elements' by next to nothing, and Bi's in Bi₂Se₃ by over half.", "The remaining notes are on the crystal's structure and ground state.", "Pr is calculated as trivalent, with its 4f electrons held in the core, so their moment and levels are left out. Its PAW file is pslibrary's, regenerated with an added f projector that was set by agreement with VASP.", "Pr's filled 4f level can really lie above the anions' bands, and narrow the gap greatly.", "The gap in r²SCAN is usually too narrow, unless a real 4f level lies inside it.", "The ground state's values with spin–orbit coupling are our DFT code's without it, plus the changes that VASP finds in r²SCAN, since our DFT code can't add it with our PAW files that hold 4f electrons in the core."], "values": {"sites": {"Sb": {"isomer_shift_mm_per_s": 8.18, "quadrupole_coupling_mm_per_s": -0.09, "Vzz_1e21_V_per_m2": 0.21, "asymmetry": 0, "Vzz_axis": "along c"}}}, "structure": {"cell": {"a": 6.116, "c": 14.831}, "sites": [["Ba", "6c", 0, 0, 0.2514], ["Pr", "3a", 0, 0, 0], ["Sb", "3b", 0, 0, 0.5], ["O", "18f", 0.0296, 0.4686, 0.2441]], "relaxed_in": "r²SCAN", "starting_structure": "a calculated one from the Materials Project"}, "ground_state": {"method": "r²SCAN", "program": "our DFT code", "energy_above_hull_meV_per_atom": 0, "magnetic_order_without_4f_moments": "none"}, "notes_on_the_results": {"notes": ["By Löwdin's projections, Sb's valence shell holds 0.96 s and 1.80 p electrons, of which the p orbital along the axis of Vzz holds 0.60 electrons, and the two across it 0.60 each on average. These counts move charge from anions to cations, so they compare only between sites with like neighbours, and to about 0.03 electron. In our tests an imbalance of under 0.2 electron followed the gradient poorly. In a few test crystals an s electron was worth about −19 mm/s of shift, and a p electron +1."]}, "run_times": {"this_property": ["Our DFT code, r²SCAN single point with electric field gradients (10 atoms, 6×6×6 k-mesh): 8 s on 4 vCPUs (AMD EPYC).", "Our DFT code, r²SCAN single point (10 atoms, 6×6×6 k-mesh): 10 s on 4 vCPUs (AMD EPYC).", "Together these used 72 vCPU-seconds."]}}